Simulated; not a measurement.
{"formula": "ZnWO4", "space_group": "P2/c", "property": "the optical frequencies, with the atoms that move in each", "method": {"name": "lattice dynamics at Γ, starting from the crystal as relaxed in revTPSS", "program": "VASP 6.6.1", "run_in": "revTPSS", "as_run": ["VASP calculated the vibrations at Γ from displacements in revTPSS, for the relaxed crystal."], "in_general": "The harmonic frequencies at the zone centre of the primitive cell are calculated in the ground state's own method and magnetic order, for a metal or an insulator. They leave out the longitudinal shift, anharmonicity and the rest of the zone, so they can't show that a crystal is stable. Against 15 or more crystals' measurements, r²SCAN's and HSE06's highest frequency was typically 2 or 3% off, more if soft. Our DFT code gives the force constants, or VASP the forces on displaced atoms, from which our own scripts take them. The scripts impose the crystal's symmetry and the acoustic sum rule, and find the modes."}, "notes": ["VASP calculated the vibrations at Γ from displacements in revTPSS, for the relaxed crystal."], "structure": {"cell": {"a": 4.702, "b": 5.73, "c": 4.93, "beta": 90.57}, "sites": [["Zn", "2e", 0, 0.178, 0.25], ["W", "2f", 0.5, 0.682, 0.25], ["O", "4g", 0.2431, 0.1229, 0.5981], ["O", "4g", 0.2835, 0.3947, 0.0646]], "relaxed_in": "revTPSS", "starting_structure": "a measured one from the Crystallography Open Database"}, "values": {"lowest_optical_vibration_at_Γ_in_cm⁻¹": 88, "highest_vibration_at_Γ_without_the_longitudinal_shift_in_cm⁻¹": 880}, "notes_on_the_results": {"notes": ["Optical vibrations at Γ in cm⁻¹, each with the element that has the largest share of its kinetic energy: 88 (78% W), 118 (54% Zn), 137 (49% Zn), 142 (75% Zn), 160 (79% Zn), 165 (71% Zn), 175 (74% Zn), 183 (74% O), 195 (48% W), 233 (85% O), 257 (86% O), 270 (40% W), 271 (98% O), 272 (59% O), 303 (97% O), 310 (94% O), 329 (90% O), 331 (98% O), 356 (92% O), 392 (98% O), 419 (99% O), 450 (98% O), 499 (98% O), 502 (96% O), 533 (100% O), 539 (89% O), 646 (96% O), 654 (97% O), 693 (97% O), 744 (89% O), 770 (91% O), 841 (99% O), 880 (97% O). In a polar crystal these are the transverse frequencies.", "Each element's frequency in cm⁻¹, if one of its atoms moved in every primitive cell, all in step, with the other atoms held, as a root mean square over sites and directions: Zn 171, W 247 and O 504. The root mean square of all the frequencies at Γ, with the three acoustic ones as zero, is 430 cm⁻¹."]}, "run_times": {"this_calculation": ["VASP, revTPSS forces in one displaced cell for Γ phonons, 18 runs (12 atoms, 108 k-points): 94 s to 3.2 min each on 16 vCPUs, summing to 46 min."]}}